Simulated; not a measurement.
{"formula": "C8H10", "space_group": "P2_1/c", "property": "spin–orbit splittings at the band edges", "method": {"name": "r²SCAN with spin–orbit coupling", "program": "dft", "known_error": "In our tests on 11 semiconductors with no atom heavier than tellurium, r²SCAN's split-off energies were typically 5% under the measured ones (in Carrier and Wei, arXiv:cond-mat/0403409), while its gaps are usually too narrow, and its spin splittings have had only one test against measurement (Sakano et al., arXiv:1205.3005)."}, "notes": ["The bands, and so the gap, were made self-consistent with spin–orbit coupling, with no atom moved.", "The crystal has an inversion, which with time reversal keeps every level twofold, so no band's spins are split.", "Coordinates of k are in the reciprocal axes of the conventional cell.", "The remaining notes are on the crystal's structure and ground state.", "In a crystal of molecules, the gap in r²SCAN+rVV10 was typically 35 to 45% narrower than by G₀W₀ in our tests."], "values": {"r²SCAN_gap_without_the_coupling_eV": 4.49, "r²SCAN_gap_with_the_coupling_eV": 4.49, "valence_top_at": "near k = (0.23, 0, −0.38)", "conduction_bottom_at": "near k = (0, 0, 0.17)", "valence_spin_splitting_meV": 0, "valence_spin_splitting_coefficient_α_eV_Å": 0, "conduction_spin_splitting_meV": 0, "conduction_spin_splitting_coefficient_α_eV_Å": 0}, "structure": {"cell": {"a": 5.417, "b": 14.311, "c": 8.666, "beta": 115.91}, "sites": [["C", "4e", 0.012, 0.1162, 0.4154], ["C", "4e", 0.0401, 0.1786, 0.165], ["C", "4e", 0.1549, 0.1654, 0.3416], ["C", "4e", 0.1855, 0.5955, 0.7112], ["C", "4e", 0.2204, 0.6436, 0.4412], ["C", "4e", 0.2481, 0.5817, 0.1885], ["C", "4e", 0.3396, 0.6537, 0.6332], ["C", "4e", 0.3632, 0.5959, 0.3649], ["H", "4e", 0.0252, 0.1205, 0.8341], ["H", "4e", 0.1007, 0.1055, 0.5528], ["H", "4e", 0.1543, 0.2162, 0.1085], ["H", "4e", 0.1769, 0.5217, 0.6768], ["H", "4e", 0.2835, 0.6011, 0.851], ["H", "4e", 0.3346, 0.7271, 0.6676], ["H", "4e", 0.363, 0.5442, 0.1323], ["H", "4e", 0.3569, 0.1937, 0.4219], ["H", "4e", 0.4331, 0.069, 0.0551], ["H", "4e", 0.4448, 0.1324, 0.8111]], "relaxed_in": "r²SCAN+rVV10", "starting_structure": "a measured one from the Crystallography Open Database"}, "ground_state": {"method": "r²SCAN+rVV10", "program": "dft", "energy_above_hull_meV_per_atom": 100, "magnetic_order": "none"}, "notes_on_the_results": {"notes": ["Without the coupling, neither edge is a threefold level that lies clear of the other bands, so no split-off energy is given.", "The remaining notes are on the crystal's structure and ground state.", "Its volume ends 9% smaller than in the measured structure from which it began. The calculation leaves out thermal and zero-point expansion."]}, "run_times": {"this_property": ["r²SCAN single point, 2 runs (72 atoms): 7 s (24 k-points) and 14 s (72 k-points) on 16 vCPUs (AMD EPYC).", "r²SCAN single point with band energies, 2 runs (72 atoms, 24 k-points): 18 s (bands at 31 k-points) and 24 s (bands at 87 k-points) on 16 vCPUs.", "r²SCAN+SOC single point with band energies (72 atoms, 24 k-points, with a search for the band edges over many further k-points): 25 s on 16 vCPUs (AMD EPYC).", "Together these used 23 vCPU-minutes."]}}